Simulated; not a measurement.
{"formula": "BaMg3(CO3)4", "space_group": "R32", "property": "relaxed structure and formation energy", "method": {"name": "r²SCAN", "program": "dft", "known_error": "On oxides and halides in our tests, it missed measured formation enthalpies by 0.07 eV per atom and volumes by 1% on average. Its competing phases and elements may have used any of our builds. Put on one zero, their energies agreed within 0.13 meV per atom in nine of ten, but about one magnetic run in fifty ended in another state."}, "notes": ["A learned potential took the relaxation's first steps, and DFT finished it. No distortion of lower symmetry was looked for, except any that an order of spins or orbitals brings, so the crystal may be unstable against one.", "The hull is built from a list of measured and predicted phases of these elements, in the same method. Most of those were relaxed by a learned potential and then loosely by DFT, which in a few left the potential's cell as it was.", "A label such as C1 counts that element's sites, in the structure's order.", "The formation energy is relative to bcc Ba, hcp Mg, graphite and O₂ molecules.", "Our list of phases has no other structure of this formula, so none was compared.", "The gap in r²SCAN is typically 20 to 30% too narrow, by our tests."], "values": {"formation_energy_eV_per_atom": -2.235, "energy_above_hull_meV_per_atom": 36, "cohesive_energy_eV_per_atom": 5.82, "band_gap_eV": 5.49, "gap_is_direct": false, "least_direct_gap_eV": 5.54, "density_g_per_cm3": 3.43, "volume_Å3_per_atom": 10.9, "magnetic_order": "none", "dimensions_of_bonding": 3, "is_polar": false, "nearest_neighbours_Å": {"C–O": 1.27, "Mg–O": 2.02, "Ba–O": 2.6}, "neighbours": {"Ba": "6 O at 2.60 Å [BaO₆ trigonal prism; 6 more O at 3.20 Å]", "Mg": "6 O (2 at 2.02 and 4 at 2.15 Å) [MgO₆ octahedron, angles 78 to 95°]", "C1 and C2": "3 O at 1.27 to 1.31 Å", "O1 and O2": "1 C at 1.29 to 1.31 Å and 2 Mg at 2.15 Å", "O3": "1 C at 1.27 Å, 1 Mg at 2.02 Å and 1 Ba at 2.60 Å"}, "shortest_distances_of_other_pairs_Å": {"Mg–Mg": 3.35, "Ba–Mg": 3.91}, "lowest_mixture_of_other_formulas": [{"formula": "MgCO3", "space_group": "R-3c", "share_of_atoms": 0.75, "formation_energy_eV_per_atom": -2.211, "structure_is_from": "the Materials Project"}, {"formula": "BaCO3", "space_group": "Pnma", "share_of_atoms": 0.25, "formation_energy_eV_per_atom": -2.45, "structure_is_from": "the Materials Project"}], "energy_above_that_mixture_meV_per_atom": 36}, "structure": {"cell": {"a": 9.638, "c": 8.128}, "sites": [["Ba", "3a", 0, 0, 0], ["Mg", "9d", 0.5488, 0, 0], ["C", "3b", 0, 0, 0.5], ["C", "9e", 0.4496, 0, 0.5], ["O", "9e", 0.5854, 0, 0.5], ["O", "9e", 0.8659, 0, 0.5], ["O", "18f", 0.0121, 0.2164, 0.2007]], "relaxed_in": "r²SCAN", "before_relaxation": {"source": "a calculated one from the Alexandria database", "space_group": "R32", "cell": {"a": 9.743, "c": 8.281}, "sites": [["Ba", "3a", 0, 0, 0], ["Mg", "9d", 0.5474, 0, 0], ["C", "3b", 0, 0, 0.5], ["C", "9e", 0.4507, 0, 0.5], ["O", "9e", 0.5865, 0, 0.5], ["O", "9e", 0.866, 0, 0.5], ["O", "18f", 0.0107, 0.2151, 0.2008]]}}, "notes_on_the_results": {"notes": ["Through its 6 O, Ba shares corners with 6 Mg and 6 C. Through its 6 O, Mg shares edges with 2 Mg, and corners with 2 Ba and 6 C. Through its 3 O, C1 shares corners with 6 Mg. Through its 3 O, C2 shares corners with 2 Ba and 4 Mg.", "No moments survive from a start with parallel spins.", "The band gap is indirect, from Γ to a point near k = (0, 0, 0.73). The least direct gap lies at a point near k = (0, 0, 0.64). Here k is in the reciprocal axes of the conventional cell."]}, "run_times": {"relaxation_and_ground_state": ["The learned potential PET-MAD, first guess at the structure, which DFT may not use (20 atoms): 11 s on 4 vCPUs (Intel Xeon).", "r²SCAN single point, 2 runs (20 atoms): 16 s (176 k-points) and 21 s (54 k-points, spin-polarised) on 4 vCPUs (AMD EPYC).", "r²SCAN relaxation (20 atoms, 54 k-points, 5 steps): 17 s on 4 vCPUs (AMD EPYC).", "r²SCAN single point with band energies (20 atoms, 54 k-points, bands at 57 k-points): 10 s on 16 vCPUs (AMD EPYC).", "r²SCAN single point with band energies, 2 runs (20 atoms, 54 k-points): 10 s (bands at 7 k-points) and 11 s (bands at 11 k-points) on 4 vCPUs (AMD EPYC).", "Together these used 8.4 vCPU-minutes."]}}